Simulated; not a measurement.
{"formula": "VN", "space_group": "I4_1md", "property": "band gap under pressure", "method": {"name": "r²SCAN, from cells of slightly less and more volume with the shape and atoms relaxed, at 0 K", "program": "dft", "known_error": "In our tests of r²SCAN on nine mostly stiff crystals without moments, the gap's dE/d ln V was on average 1.0 eV from the measured one and its dE/dP 7 meV per GPa, though a soft crystal's error per GPa can be many times that."}, "caution": "Some of these results are doubtful; see the notes after them.", "structure": {"cell": {"a": 2.672, "c": 9.495}, "sites": [["V", "4a", 0, 0, 0], ["N", "4a", 0, 0, 0.4177]], "relaxed_in": "r²SCAN", "starting_structure": "a guess, made by putting other elements into a known structure and scaling its cell"}, "values": {"gap_slope_with_pressure_meV_per_GPa": 0.2, "gap_slope_with_log_volume_eV": -0.08, "least_direct_gap_slope_with_log_volume_eV": 0.25, "hydrostatic_bulk_modulus_GPa": 356}, "measured": ["Measured on VN (Fm-3m): bulk modulus 267.7 GPa (film, from elastic constants measured by line-focus acoustic microscopy).", "Measured on VN (B1, Fm-3m): bulk modulus 268 GPa (film on MgO substrate, may not reflect bulk value)."], "ground_state": {"method": "r²SCAN", "program": "dft", "energy_above_hull_meV_per_atom": 26, "band_gap_eV": 0.1, "magnetic_order": "none"}, "notes_on_the_results": {"notes": ["With 1% less and more volume (steps of 0.01 in ln V), and the shape and atoms relaxed, the pressure changes by +3.64 and −3.48 GPa, which is a bulk modulus of 356 GPa. Each 1% of volume changes a by 0.31% and c by 0.38%.", "The r²SCAN gap changes by +1 meV when squeezed and by −1 meV when stretched, so dE/d ln V is −0.08 eV and dE/dP is 0.2 meV per GPa.", "The least direct gap changes by −3 meV when squeezed and by +3 meV when stretched, so its dE/d ln V is 0.25 eV and its dE/dP is −0.7 meV per GPa.", "A slope of under 1 eV in the volume is within the method's error, so even its sign is unsure.", "The remaining notes are on the crystal's structure and ground state.", "The crystal lies 26 meV per atom above another structure of this formula, one from the Materials Project in space group P-6m2.", "In r²SCAN, a gap as narrow as this crystal's is often half the real one, or less."]}, "run_times": {"this_property": ["r²SCAN relaxation in a fixed cell, 5 runs (4 atoms, 1,125 k-points): from 6 s (1 step) to 8 s (2 steps) on 4 vCPUs (AMD EPYC), summing to 36 s.", "r²SCAN single point with band energies, 3 runs (4 atoms, 800 k-points, bands at 281 k-points): 8 s each on 4 vCPUs (AMD EPYC), summing to 24 s.", "Together these used 4.0 vCPU-minutes."]}}